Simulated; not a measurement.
{"reaction": "[SiO(OH)₃]⁻ + HF ⇌ [SiF(OH)₄]⁻", "what": "Exchange of hydroxide, oxide or water for HF, to give Si(IV) with 1 × fluoride, at a net charge of −1", "ligand": {"name": "fluoride", "as_a_neutral_molecule": "HF", "SMILES_without_its_movable_protons,_and_with_its_donors_numbered": "[F-:1]"}, "about": "An equilibrium in water at 25 °C and infinite dilution, of the sort that decides what wet etches, cleans and polishes dissolve and keep in solution. A complex here has one central atom, and is given in its lowest form found, with whatever number of bound waters that has. Ions and ligands are crossed to fill series, so many of these species would really precipitate, polymerise or react further, or form too slowly to be seen, and none of that is considered.", "series": ["Exchange of hydroxide, oxide or water for HF, to give M(IV) with 1 × fluoride, at a net charge of −1", "Exchange of hydroxide, oxide or water for L, with a charge of 0, to give Si(IV) with 1 × L, at a net charge of −1", "Exchange of hydroxide, oxide or water for HF, to give Si(IV) with n × fluoride, at a net charge of −1", "Exchange of hydroxide, oxide or water for HF, to give Si(IV) with 1 × fluoride, at a net charge of q"], "method": {"solvent": "There are two models of the water, both inside a continuum. The fuller one gives each solute 12 explicit outer waters, beyond any that are bound to its centre. The other has no outer waters. The continuum has no hydrogen bonds, and hydrates small or highly charged ions too weakly, so without outer waters a reaction that neutralises charge is often too favourable by many powers of ten.", "structures": "The learned potential OrbMol-v2, with a cheap continuum and corrections from DFT, searched the number of bound waters, the donors, the protons' places, the shape and the conformation. The lowest forms were then relaxed in B3LYP-D4 by PySCF, in C-PCM water with SMD's radii, with def2-SVP on H to F, def2-TZVP on heavier atoms (less the main groups' f functions), and diffuse functions on N, chalcogens and halogens. They were ranked by their free energy in ωB97M-V, the main method, less 8 kJ/mol for each bound water, which is our estimate of its gain from outer waters. The lowest was given outer waters, as were any close second and any likely form with one or two more bound waters, which may last only among outer ones. The lowest of those was then taken, by that method and the potential's vibrations, or by DFT's own where those were in doubt. It's used in every method. The model with no outer waters uses the form from which that cluster was begun, which needn't be its own lowest. Except under its clusters, a species is described below as it is with no outer waters.", "outer_waters": "The learned potential searched about 250 arrangements of the outer waters on that form, and B3LYP-D4 relaxed the whole of the likeliest cluster in which the solute keeps its protons and ligands. Its vibrations are from one-sided differences of DFT's forces, less the potential's estimate of their anharmonic error. A solute X has the chemical potential of X(H₂O)₁₂, less that of (H₂O)₁₂ at a twelfth of the liquid's concentration. One minimum so stands for the liquid's many arrangements. Bound waters may come off as it relaxes, which leaves more than 12 outer ones, and those further ones are subtracted at water's own chemical potential. The solute's conformation isn't searched again among the waters, so it may keep an inner hydrogen bond that they would really open. A free ligand, or an ion with only water's ligands, usually has the mean of two or three independent searches. Any CCSD(T) value with outer waters is ωB97M-V's, plus what CCSD(T) changes in the reaction without them, in which each proton is for this counted as H₃O⁺ less H₂O. There is none if a species has another form among the waters.", "free_energies": "All methods share the terms for nuclear motion: a rigid rotor with B3LYP-D4's unscaled harmonic vibrations, from differences of its forces, with Grimme's free-rotor entropy for modes under about 100 cm⁻¹. Small imaginary wavenumbers, which waters' nearly free turns often give, count as real. The terms include the spin's multiplicity and the symmetry number, which for a complex and its clusters is that of its donors on the nearest ideal polyhedron, halved if it's chiral and its ligand isn't. A linear complex has the whole molecule's, if that is larger. Other forms, conformers and orbital degeneracy aren't counted. Solutes are at 1 mol/L, and water is the pure liquid.", "energies": "Final energies are single points by PySCF, in the def2-TZVPD basis with density fitting, in SMD's continuum of water at 25 °C, with SMD18's radii for Br and I and at least 2 Å for each metal. Elements past Kr have def2's scalar-relativistic core potentials, and there is no other relativity, no spin–orbit coupling and no counterpoise correction. The second continuum is C-PCM, with 1.2 times the van der Waals radii (1.32 Å for H, and at least 2.4 Å for metals) and no surface tensions. The values in a vacuum are on the same structures. There most ions with two or more negative charges don't bind their last electrons, which only the basis holds in. CCSD(T) is a composite estimate of its basis limit in a vacuum, with ωB97M-V's solvation energy added: Hartree–Fock in quadruple zeta, MP2's correlation extrapolated from triple and quadruple zeta (both by PySCF), and Psi4's DLPNO-CCSD(T) less its local MP2 in triple zeta, with its normal cut-offs, but for a tight one on pairs and looser ones on triples. The bases are jun-cc-pV(n+d)Z for H, B to F and Al to Cl, cc-pwCVnZ for the d block, and aug-cc-pwCVnZ less its highest diffuse shell for the heavier p block, with core potentials from Cu on. The d block's outer cores and the heavier p block's d shells are correlated, and other cores are frozen. On 14 small reactions of ours, the local approximation was 0.014 eV (0.6% of their mean size) from canonical CCSD(T) on average, and at most 0.04 eV (3%), and bound every complex a little too weakly.", "water": "With outer waters, a water molecule's chemical potential is the step from (H₂O)₁₂ to (H₂O)₁₃, by the means of about 16 searches of each. Without them, it's that of one molecule in the continuum, at 55.34 mol/L.", "properties": "Charges, spins and Wiberg's bond orders are of ωB97M-V's orbitals in SMD, in intrinsic atomic orbitals that are built on the free atoms' Hartree–Fock orbitals. The frontier levels are that calculation's too, where the lowest empty one is often a diffuse state, and the dipole is about the centre of mass.", "tests": "Of 464 species that were searched again with twice the starts, 13 came out over 14 kJ/mol lower with outer waters, which is 2.5 powers of ten in a constant, and 13 as much higher. The largest fall was 25 kJ/mol. Of 925 searches of outer waters on ions that had several, 1 ended over 25 kJ/mol above their middle one, or the lower of two. Such a stray is left out, but wouldn't be noticed in a complex with a ligand, which nearly always has only one. In 189 reactions with no outer waters, ωB97M-V/def2-QZVPPD was 2.9 kJ/mol from the main method on average (4.2% of their free energies' mean size). In 189 reactions with no outer waters, ωB97M-V by Psi4 was 0.9 kJ/mol from the main method on average (1.3% of their free energies' mean size).", "runs": "The runs below include those on rival forms, whose warnings needn't apply to the forms that are used."}, "results": [{"model": "with 12 outer waters", "equation": "[SiO(OH)₃]⁻ + HF ⇌ [SiF(OH)₄]⁻", "known_error": "We found too few measured constants of this sort to check it. As a rough guide, this is the check of our binding constants. Against 553 binding constants that were measured, or follow from measured constants, ωB97M-V's values with 12 outer waters were 2.5 powers of ten off on average (50% of their mean size), with a mean error of +1.8.", "scatter": "Independent searches of one solute's outer waters scatter by about 6 kJ/mol, which here is a standard deviation of about 1.4 in the value.", "log₁₀ K of exchange": {"ωB97M-V": 3.7, "PBE0-D3(BJ)": -0.1, "r²SCAN-D4": 0.9, "CCSD(T)": 3.2}, "agreement": "The 4 methods differ in sign, and span 3.8, or 103% of ωB97M-V's value. They share the structures and the model of the water, whose errors aren't in that spread."}, {"model": "with no outer waters", "equation": "[SiO(OH)₃]⁻ + HF ⇌ [SiF(OH)₄]⁻", "known_error": "We found too few measured constants of this sort to check it. As a rough guide, this is the check of our binding constants. Against 553 binding constants that were measured, or follow from measured constants, ωB97M-V's values with no outer waters were 9.3 powers of ten off on average (185% of their mean size), with a mean error of +9.3.", "log₁₀ K of exchange": {"ωB97M-V": 9.5, "PBE0-D3(BJ)": 8.8, "r²SCAN-D4": 10.1, "LC-ωPBE-D3(BJ)": 9.3, "CCSD(T)": 9.0}, "agreement": "The 5 methods agree in sign, and span 1.3, or 14% of ωB97M-V's value. They share the structures and the model of the water, whose errors aren't in that spread.", "in_another_continuum": {"ωB97M-V in C-PCM": 11.2}}], "free_energy's_parts_kJ_per_mol": {"ωB97M-V energy in a vacuum": -163.2, "ωB97M-V SMD solvation": 58.0, "B3LYP-D4 nuclear motion, with spin and symmetry": 51.2, "total with no outer waters": -54.0, "ωB97M-V change to the model with outer waters": 33.0, "total with 12 outer waters": -21.0}, "species": [{"species": "[SiO(OH)₃]⁻", "spin": "singlet", "coordination_number": 4, "shape": "tetrahedral", "bonds_to_the_centre": [{"donor": "O", "B3LYP-D4_lengths_Å": [1.571], "ωB97M-V_bond_orders": [1.11]}, {"donor": "OH", "B3LYP-D4_lengths_Å": [1.67, 1.67, 1.68], "ωB97M-V_bond_orders": [0.67, 0.67, 0.66]}], "ωB97M-V_charges_e": {"Si": 1.86, "OH, on average": -0.54, "O": -1.24}, "most_positive_proton": {"on": "O", "ωB97M-V_charge_e": 0.41, "B3LYP-D4_bond_length_Å": 0.968}, "ωB97M-V_levels_eV": {"highest filled": -9.656, "lowest empty": 0.748}, "ωB97M-V_dipole_D": 3.57, "ωB97M-V_SMD_solvation_energy_kJ_per_mol": -329.1, "CCSD_T1_diagnostic": 0.0133, "B3LYP-D4_zero_point_energy_kJ_per_mol": 117.5, "symmetry_number": 3, "searched": {"relaxations by the learned potential": 264, "constitutions ranked by DFT": 7, "forms that DFT began to relax": 6}, "other_forms": [{"form": "[Si(OH)₅]⁻", "spin": "singlet", "shape": "trigonal bipyramidal", "donors": {"OH": 5}, "free_energy_above_it_with_no_outer_waters_kJ_per_mol": {"ωB97M-V": 16.2, "PBE0-D3(BJ)": 18.6, "r²SCAN-D4": 14.7, "LC-ωPBE-D3(BJ)": 17.8}}], "forms_compared_with_outer_waters": {"about": "Each is from its own search, and as DFT left it. Their free energies are by ωB97M-V and the learned potential's vibrations, and are unsure by about 10 kJ/mol. ", "forms": [{"form": "[SiO(OH)₃]⁻", "spin": "singlet", "shape": "tetrahedral", "donors": {"OH": 3, "O": 1}, "free_energy_kJ_per_mol": 0}, {"form": "[Si(OH)₅]⁻", "spin": "singlet", "shape": "trigonal bipyramidal", "donors": {"OH": 5}, "free_energy_kJ_per_mol": 39}]}, "its_clusters_with_outer_waters": [{"hydrogen_bonds_given_to_the_outer_waters": 3, "hydrogen_bonds_taken_from_them": 6, "ωB97M-V_charge_on_them_e": -0.25, "B3LYP-D4_bonds_to_the_centre_Å": {"O": [1.594], "OH": [1.651, 1.658, 1.659]}, "ωB97M-V_chemical_potential_less_that_with_no_outer_waters_kJ_per_mol": -25.1}, {"hydrogen_bonds_given_to_the_outer_waters": 3, "hydrogen_bonds_taken_from_them": 6, "ωB97M-V_charge_on_them_e": -0.25, "B3LYP-D4_bonds_to_the_centre_Å": {"O": [1.597], "OH": [1.651, 1.655, 1.659]}, "ωB97M-V_chemical_potential_less_that_with_no_outer_waters_kJ_per_mol": -25.3}]}, {"species": "HF", "spin": "singlet", "most_positive_proton": {"on": "F", "ωB97M-V_charge_e": 0.511, "B3LYP-D4_bond_length_Å": 0.936}, "ωB97M-V_most_negative_donor's_charge_e": -0.51, "ωB97M-V_levels_eV": {"highest filled": -14.327, "lowest empty": 2.126}, "ωB97M-V_dipole_D": 2.17, "ωB97M-V_SMD_solvation_energy_kJ_per_mol": -17.9, "CCSD_T1_diagnostic": 0.01, "B3LYP-D4_zero_point_energy_kJ_per_mol": 23.4, "symmetry_number": 1, "searched": {"relaxations by the learned potential": 88, "constitutions ranked by DFT": 1, "forms that DFT began to relax": 1}, "its_clusters_with_outer_waters": [{"hydrogen_bonds_given_to_the_outer_waters": 1, "hydrogen_bonds_taken_from_them": 2, "ωB97M-V_charge_on_them_e": 0.17, "ωB97M-V_chemical_potential_less_that_with_no_outer_waters_kJ_per_mol": -12.1}, {"hydrogen_bonds_given_to_the_outer_waters": 1, "hydrogen_bonds_taken_from_them": 1, "ωB97M-V_charge_on_them_e": 0.16, "ωB97M-V_chemical_potential_less_that_with_no_outer_waters_kJ_per_mol": -9.1}, {"hydrogen_bonds_given_to_the_outer_waters": 1, "hydrogen_bonds_taken_from_them": 2, "ωB97M-V_charge_on_them_e": 0.17, "ωB97M-V_chemical_potential_less_that_with_no_outer_waters_kJ_per_mol": -8.6}]}, {"species": "[SiF(OH)₄]⁻", "spin": "singlet", "coordination_number": 5, "shape": "trigonal bipyramidal", "opposite_each_other": ["F and OH"], "bonds_to_the_centre": [{"donor": "F", "B3LYP-D4_lengths_Å": [1.763], "ωB97M-V_bond_orders": [0.45]}, {"donor": "OH", "B3LYP-D4_lengths_Å": [1.688, 1.693, 1.693, 1.746], "ωB97M-V_bond_orders": [0.68, 0.68, 0.67, 0.58]}], "ωB97M-V_charges_e": {"Si": 1.91, "F": -0.68, "OH, on average": -0.56}, "most_positive_proton": {"on": "O", "ωB97M-V_charge_e": 0.398, "B3LYP-D4_bond_length_Å": 0.968}, "ωB97M-V_levels_eV": {"highest filled": -10.405, "lowest empty": 0.791}, "ωB97M-V_dipole_D": 1.87, "ωB97M-V_SMD_solvation_energy_kJ_per_mol": -289.1, "CCSD_T1_diagnostic": 0.0121, "B3LYP-D4_zero_point_energy_kJ_per_mol": 158.1, "symmetry_number": 3, "searched": {"relaxations by the learned potential": 264, "constitutions ranked by DFT": 7, "forms that DFT began to relax": 6}, "other_forms": [{"form": "[SiOF(OH)₂]⁻", "spin": "singlet", "shape": "tetrahedral", "donors": {"F": 1, "OH": 2, "O": 1}, "free_energy_above_it_with_no_outer_waters_kJ_per_mol": {"ωB97M-V": 5.1, "PBE0-D3(BJ)": 2.4, "r²SCAN-D4": 6.4, "LC-ωPBE-D3(BJ)": 4.6}}], "B3LYP-D4_harmonic_wavenumbers_cm⁻¹": "164 179 279 380 385 398 416 420 447 450 464 468 643 689 797 805 901 931 946 986 3813 3820 3825 3833", "B3LYP-D4_atoms_Å": "Si 0.000 0.000 0.000; F -0.689 1.608 -0.215; O 1.360 0.716 0.709; O -0.128 -0.246 -1.665; O -1.331 -0.344 0.988; O 0.707 -1.590 0.143; H 1.263 1.674 0.807; H -0.553 0.500 -2.110; H -1.316 -1.261 1.297; H 1.160 -1.727 0.985", "its_clusters_with_outer_waters": [{"hydrogen_bonds_given_to_the_outer_waters": 4, "hydrogen_bonds_taken_from_them": 6, "ωB97M-V_charge_on_them_e": -0.16, "B3LYP-D4_bonds_to_the_centre_Å": {"F": [1.823], "OH": [1.664, 1.683, 1.69, 1.736]}, "ωB97M-V_chemical_potential_less_that_with_no_outer_waters_kJ_per_mol": -2.1}], "the_first_cluster's_B3LYP-D4_atoms_Å": "Si 0.000 0.000 0.000; F -0.893 1.583 0.138; O 1.258 0.711 0.875; O -0.103 0.127 -1.656; O -1.271 -0.637 0.900; O 0.869 -1.493 -0.179; H 1.140 1.633 1.203; H -0.556 0.907 -2.037; H -1.214 -1.600 1.100; H 1.159 -1.920 0.648; O 1.324 -0.321 3.518; H 0.359 -0.228 3.701; H 1.411 0.084 2.628; O -0.028 -3.347 -1.859; H -0.538 -2.880 -2.537; H 0.302 -2.629 -1.241; O -1.564 -4.910 -0.255; H -1.010 -4.386 -0.893; H -1.133 -5.776 -0.196; O -1.196 2.299 -3.101; H -2.164 2.305 -3.135; H -0.961 3.017 -2.468; O -1.621 2.630 2.555; H -1.521 2.247 1.658; H -1.681 1.839 3.128; O -1.442 -0.008 3.562; H -1.417 -0.182 2.588; H -1.892 -0.805 3.924; O -1.197 -3.231 1.879; H -0.232 -3.222 2.072; H -1.332 -3.910 1.173; O -2.585 -2.501 4.124; H -2.118 -2.877 3.338; H -2.229 -2.988 4.883; O 1.476 -2.751 2.330; H 2.189 -3.320 2.657; H 1.489 -1.931 2.890; O 1.066 3.182 2.142; H 0.134 3.076 2.448; H 1.606 3.068 2.939; O 3.844 -0.193 0.868; H 2.908 0.121 0.846; H 3.775 -1.128 1.114; O -0.323 3.932 -1.043; H -0.491 3.133 -0.495; H -0.925 4.607 -0.695"}], "run_times": ["a search by a learned potential (OrbMol-v2, with a cheap continuum), with single points by B3LYP-D4 in C-PCM water in PySCF, 4 runs (2 to 11 atoms): 18 to 79 s each on 8 vCPUs (AMD EPYC).", "relaxation of the likeliest forms by B3LYP-D4 in C-PCM water, in PySCF, 4 runs (2 to 11 atoms): 16 to 207 s each on 4 vCPUs (AMD EPYC).", "a search by a learned potential (OrbMol-v2, with a cheap continuum), with single points and forces by B3LYP-D4 in C-PCM water in PySCF, 2 runs (13 to 14 atoms): 80 to 115 s each on 8 vCPUs (AMD EPYC).", "vibrations by B3LYP-D4 in C-PCM water, in PySCF, 6 runs (2 to 11 atoms): 5 to 208 s each on 4 vCPUs (AMD EPYC).", "def2-TZVPD single points in PySCF, in four functionals in SMD water, and in ωB97M-V also in C-PCM and a vacuum, 9 runs (2 to 11 atoms): 9 to 144 s each on 4 vCPUs (AMD EPYC).", "a search for forms with more bound waters by a learned potential (OrbMol-v2, with a cheap continuum), with single points by B3LYP-D4 in C-PCM water in PySCF, 2 runs (13 to 14 atoms): 25 to 29 s each on 8 vCPUs (AMD EPYC).", "a search of outer waters by a learned potential (OrbMol-v2, with a cheap continuum), 8 runs (38 to 47 atoms): 374 to 1,015 s each on 32 vCPUs (AMD EPYC, Intel Xeon).", "relaxation with outer waters by B3LYP-D4 in C-PCM water, in PySCF, 8 runs (38 to 47 atoms): 313 to 781 s each on 16 vCPUs (AMD EPYC, Intel Xeon).", "def2-TZVPD single points in PySCF, in three functionals in SMD water, 5 runs (44 to 47 atoms): 587 to 907 s each on 16 vCPUs (AMD EPYC, Intel Xeon).", "vibrations with outer waters by B3LYP-D4 in C-PCM water, in PySCF, 6 runs (38 to 46 atoms): 856 to 1,975 s each on 32 vCPUs (AMD EPYC, Intel Xeon).", "def2-TZVPD single points in PySCF, in three functionals in SMD water, 3 runs (38 atoms): 551 to 857 s each on 8 vCPUs (AMD EPYC, Intel Xeon)."]}